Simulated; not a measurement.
{"formula": "CsAlP2Se3S4", "space_group": "C2", "property": "spin–orbit splittings at the band edges", "method": {"name": "r²SCAN with spin–orbit coupling", "program": "dft", "known_error": "In our tests on 11 semiconductors with no atom heavier than tellurium, r²SCAN's split-off energies were typically 5% under the measured ones (in Carrier and Wei, arXiv:cond-mat/0403409), while its gaps are usually too narrow, and its spin splittings have had only one test against measurement (Sakano et al., arXiv:1205.3005)."}, "notes": ["The bands, and so the gap, were made self-consistent with spin–orbit coupling, with no atom moved.", "Coordinates of k are in the reciprocal axes of the conventional cell.", "The remaining notes are on the crystal's structure and ground state.", "The gap in r²SCAN+rVV10 is typically 20 to 30% too narrow, by our tests."], "values": {"r²SCAN_gap_without_the_coupling_eV": 2.35, "r²SCAN_gap_with_the_coupling_eV": 2.33, "valence_top_at": "near k = (0, 0, 0.02)", "conduction_bottom_at": "near k = (0, 0, 0.02)", "valence_spin_splitting_meV": 5, "valence_spin_splitting_coefficient_α_eV_Å": 0.16, "conduction_spin_splitting_meV": 5, "conduction_spin_splitting_coefficient_α_eV_Å": 0.26}, "structure": {"cell": {"a": 8.893, "b": 9.675, "c": 6.899, "beta": 96.87}, "sites": [["Cs", "2a", 0, 0, 0], ["Al", "2b", 0, 0.6119, 0.5], ["P", "4c", 0.204, 0.2665, 0.5765], ["Se", "2b", 0, 0.1231, 0.5], ["Se", "4c", 0.1542, 0.6384, 0.2132], ["S", "4c", 0.143, 0.4416, 0.7065], ["S", "4c", 0.1774, 0.7833, 0.6554]], "relaxed_in": "r²SCAN+rVV10", "starting_structure": "a calculated one from the Open Quantum Materials Database"}, "ground_state": {"method": "r²SCAN+rVV10", "program": "dft", "energy_above_hull_meV_per_atom": 2, "magnetic_order": "none"}, "notes_on_the_results": {"notes": ["Without the coupling, neither edge is a threefold level that lies clear of the other bands, so no split-off energy is given.", "Spins at the valence edge: the band's two branches lie 4.5 meV apart. The edge lies 0.061 Å⁻¹ from Γ, where time reversal makes them meet, and under 1 meV higher than the band there. Near Γ they part by 2αk, with a linear coefficient α of 0.16 eV Å along [1 0 1], 0.08 along [0 1 0], and next to nothing at right angles to both. The edge was found in a direction in which α is under 0.05 eV Å. The spins mix Rashba's pattern with a radial one. Their component along any one axis makes up at most 80% of their squared length, with each direction of k weighted by its splitting squared. Rashba's pattern makes up 43% of the spins' squared length, with the same weights.", "Spins at the conduction edge: the band's two branches lie 5.1 meV apart. The edge lies 0.019 Å⁻¹ from Γ, where time reversal makes them meet, and under 1 meV lower than the band there. Near Γ they part by 2αk, with a linear coefficient α of 0.26 eV Å along [3 0 2] and next to nothing across it. The edge's offset is partly in a direction with less splitting, and parts the levels only as 0.010 Å⁻¹ would at the largest α. The spins keep mostly to one axis, along [1 0 −2]. Their component along it makes up 99% of their squared length, with each direction of k weighted by its splitting squared. Rashba's pattern makes up 41% of the spins' squared length, with the same weights."]}, "run_times": {"this_property": ["r²SCAN single point, 2 runs (11 atoms): 17 s (36 k-points) and 43 s (144 k-points) on 4 vCPUs (Intel Xeon).", "r²SCAN single point with band energies (11 atoms, 36 k-points, bands at 84 k-points): 12 s on 16 vCPUs (Intel Xeon).", "r²SCAN single point with band energies (11 atoms, 36 k-points, bands at 5 k-points): 17 s on 4 vCPUs (Intel Xeon).", "r²SCAN+SOC single point with band energies (11 atoms, 36 k-points, with a search for the band edges over many further k-points): 89 s on 16 vCPUs (Intel Xeon).", "Together these used 32 vCPU-minutes."]}}